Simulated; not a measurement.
{"formula": "La2MgGaN", "space_group": "P4/mmm", "property": "plasma frequency and Fermi velocity", "method": {"name": "r²SCAN", "program": "The DFT code and BoltzTraP2 26.3.1", "known_error": "In our tests on 28 metals, its plasma frequencies missed the measured ones by 13% in the median and were mostly too high, most of all in the magnets Fe and FeSn, at 1.7 and 2.6 times the measured."}, "notes": ["BoltzTraP2 interpolated the bands from 420 irreducible k-points. The sums over the Fermi surface are at 300 K, without spin–orbit coupling. The plasma frequency is Drude's, unscreened. All electrons are taken to have one mean free path λ, which isn't calculated. Correlations that make electrons heavier are left out."], "values": {"plasma_frequency_eV": 2.26, "rms_fermi_velocity_1e5_m_per_s": 4.12, "resistivity_times_mean_free_path_1e-16_ohm_m2": 41.6, "lowest_plasma_frequency_eV": 2.09, "highest_plasma_frequency_eV": 2.56, "resistivity_times_mean_free_path_along_best_axis_1e-16_ohm_m2": 34.7, "resistivity_times_mean_free_path_along_worst_axis_1e-16_ohm_m2": 46.2}, "structure": {"cell": {"a": 5.13, "c": 4.326}, "sites": [["La", "2e", 0, 0.5, 0.5], ["Mg", "1a", 0, 0, 0], ["Ga", "1c", 0.5, 0.5, 0], ["N", "1b", 0, 0, 0.5]], "relaxed_in": "r²SCAN", "starting_structure": "a calculated one from the Alexandria database"}, "ground_state": {"method": "r²SCAN", "program": "dft", "energy_above_hull_meV_per_atom": 98, "magnetic_order": "none"}, "notes_on_the_results": {"notes": ["The plasma frequency is 2.09 eV in the ab plane and 2.56 along c, with a root mean square of 2.26. On their own k-mesh, these sums have 0.26 states per eV and atom at the Fermi level.", "The resistivity times λ is 46.2 × 10⁻¹⁶ Ω m² in the ab plane and 34.7 along c, with a harmonic mean of 41.6."]}, "run_times": {"this_property": ["r²SCAN single point with band energies, 4 runs (5 atoms, 384 k-points): from 12 s (bands at 80 k-points) to 28 s (bands at 320 k-points) on 4 vCPUs (Intel Xeon), summing to 75 s.", "r²SCAN single point with band energies (5 atoms, 384 k-points, bands at 420 k-points): 5 s on 16 vCPUs (AMD EPYC).", "BoltzTraP2, band interpolation and Boltzmann transport, 3 runs (5 atoms, 4 bands): from 3 s (180 irreducible k-points) to 4 s (80 irreducible k-points) on 4 vCPUs (AMD EPYC), summing to 10 s.", "Together these used 7.0 vCPU-minutes."]}}